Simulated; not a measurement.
{"defect": "Al in place of Hf", "place": "5.5 Å into the amorphous HfO₂ from interface 2, amorphous HfO₂ over amorphous Al₂O₃", "stack": "amorphous HfO₂ on amorphous Al₂O₃", "series": ["Al on the Hf site of amorphous HfO₂ in a stack of amorphous HfO₂ on amorphous Al₂O₃, by its depth at interface 2, amorphous HfO₂ over amorphous Al₂O₃"], "model": "The clean cell has 250 atoms and is 11.0 × 11.0 Å in the plane. It repeats 12 Å of amorphous HfO₂ and 11 Å of amorphous Al₂O₃, with no vacuum. The periodic stack has 12 Å of amorphous HfO₂ and 11 Å of amorphous Al₂O₃, with two abrupt interfaces and no hydrogen. Both glasses were melted and quenched together, with walls to keep their cations from mixing, on the learned potential NEP89, and then annealed on the learned potential PET-MAD, while a restraint kept the layers from polarising along the normal. This one was chosen from 8 that r²SCAN relaxed, by their energies, gaps, built-in fields and odd coordinations. r²SCAN aged it by keeping whichever of 210 local disturbances lowered it, and relaxed its atoms and its period at a fixed area. It is one model of many possible local structures.", "method": "Plane-wave PAW DFT in our DFT code, with waves that fade out about a cutoff of 510 eV and end at 561, the one k-point (¼, ¼, ¼) and 0.01 eV of Gaussian smearing. The meta-GGA r²SCAN and the screened hybrid HSE06 each relaxed all the atoms, at a fixed lattice. The learned potential PET-MAD, which knows no charge, relaxed 42 starts near this site and proposed 12 forms. Rough neutral single points, and then the relaxed states' orbitals, suggested which charges could be stable with the Fermi level between about 0.0 and 5.8 eV on HSE06's scale below. No charge past ±4 was tried, nor past ±2 in a cell that differs from the clean one only by an O atom or an added H. r²SCAN relaxed the likeliest forms, and some that were built by rule, with the charge +3, +2, +1, 0 or −1. In each charge that it held, it also relaxed any new form among the lowest two that another learned potential found from those forms and 32 or more distortions. That search had two rounds, whose starts and forms are counted together, repeats included. The second had more and other distortions, and handed up to twice as many forms to r²SCAN. HSE06 relaxed the lowest of them and further starts, with the charge +1, 0 or −1. Each charge's lowest state was then solved again, in every functional, with a free spin and a search for lower electronic states. A charge counts only if it stays at the defect. Its periodic images are removed by this study's own solution of Komsa and Pasquarello's model, with a Gaussian charge and a fitted dipole between layers of calculated permittivity, lined up at the far atoms. As a check, HSE06 relaxed each state again in a cell of twice the area, without that search. A layer's band edges are calculated apart, in the same functional on a k-mesh, and lined up by the potential at its inner atoms. They are the bulk material's, and lack a thin layer's confinement, though a monolayer's are those of the lone sheet. A crystal's have r²SCAN's shift from spin–orbit coupling, which nothing else has, and a glass's lie in the tails of its bands. No energy has vibrations or temperature.", "known_errors": "Against 10 measured levels of dangling bonds at Si and SiC under SiO₂, HSE06 was 0.58 eV off on average (28% of the gap). That failed our check, as it did no better between like cases than predicting no change. On Si its +1/0 levels were on average 0.31 eV too low (28%), and its 0/−1 levels 0.13 eV too high (12%). On SiC those of a C adatom over a second-layer C, which may not be the measured centre, were 2.01 eV too high (62%). Against 46 measured levels of main-group defects in bulk crystals, placed in the middle of such stacks' channels, HSE06 gave a value for 43, and was 0.13 eV off on average (7% of the gap). That missed our marks, but beat predicting no change between like cases. Against 24 measured levels of transition metals placed likewise, HSE06 was 0.18 eV off on average (13% of the gap). That passed our check. Against 9 measured levels in insulators, which are less surely assigned, HSE06 gave a value for 7, and was 0.54 eV off on average (8% of the insulator's calculated gap), mostly too low. That missed our marks, but beat predicting no change between like cases. Against 36 measured valence offsets at insulators, HSE06 was 0.73 eV off on average (36% of their size), mostly too low. That missed our marks, but beat predicting no change between like cases. HSE06's isotropic hyperfine couplings were a median of 22% from 9 measured ones. That missed our marks, but beat predicting no change between like cases. This stack's HSE06 barrier for electrons from amorphous HfO₂ into amorphous Al₂O₃, as a mean over its interfaces, is 0.35 eV (126%) under the difference of their measured barriers on Si, and has the opposite sign, so which side's band edge is the higher is probably wrong here. A 4×4 k-mesh moved r²SCAN's formation energies of seven defects by up to 0.03 eV (about 1%) in a stack on Si that is 12 Å wide, and a Si vacancy's by 0.18 eV (about 5%) in one of 11 Å. The search for forms had one round unless the method says two, and it can miss a lower one, above all in a glass. After one round, a harder search put some charge over 0.1 eV lower in r²SCAN in 18 of 70 random defects, by 0.55 eV on average (19% of those formation energies) and up to 1.3. After two, a third round did so in 8 of 50 others, by 0.47 eV on average (23% of those formation energies) and up to 1.0. A state with fewer than two unpaired electrons had our DFT code's light search for lower electronic states, and its standard one lowered none of 180 such states. In 139 defects, VASP's r²SCAN levels on the same structures differed by 0.02 eV on average (0.8% of the first layer's HSE06 gap).", "notes": ["In HSE06's charge +1 the stack's own anions have bonded to each other (O59–O215), which takes two holes. A level that makes such a bond may be the stack's own, and the search reaches it beside only some defects.", "A level within about 1 eV of an edge of amorphous HfO₂ may be that of a carrier which the glass traps by itself, beside the defect.", "In HSE06 the valence band of amorphous Al₂O₃ reaches into the gap of amorphous HfO₂, to 0.27 eV, so a level or a Fermi level under that lies in that band."], "conventions": "Edges, levels and orbitals count from each functional's own valence edge of amorphous HfO₂, where that layer comes nearest to the defect. A formation energy has the Fermi level there, and exchanges atoms with fcc Al and hcp Hf. A solid element has its r²SCAN structure, a dense k-mesh, and no spin unless it's Cr, Mn, Fe, Co or Ni. A hybrid's energy for a metal is a doubtful zero, as the program often warned there of an unstable state, and its search lowered Co and Ni by 0.1 to 0.3 eV an atom. Atoms keep their numbers in the clean stack. The near atoms' places count from the defect's centre, with z across the layers. Each is at its periodic image nearest that, so a bond may cross the cell's edge. An IAO charge is an atom's charge in our DFT code's intrinsic atomic orbitals. A distortion includes any shift of whole layers against each other, which so small a cell can exaggerate.", "the_site_in_the_clean_stack_in_HSE06": {"atoms": [{"atom": "Hf16", "bonds_angstrom": ["O 1.969", "O 2.013", "O 2.114", "O 2.121", "O 2.141", "O 2.167"], "iao_charge": 1.55}]}, "band_edges_eV": {"HSE06": {"amorphous HfO₂": {"valence": 0.0, "conduction": 5.55}, "amorphous Al₂O₃": {"valence": 0.27, "conduction": 5.7}}, "HISS": {"amorphous HfO₂": {"valence": 0.0, "conduction": 6.36}, "amorphous Al₂O₃": {"valence": 0.19, "conduction": 6.69}}, "TASK": {"amorphous HfO₂": {"valence": 0.0, "conduction": 5.32}, "amorphous Al₂O₃": {"valence": 0.34, "conduction": 6.46}}, "r²SCAN": {"amorphous HfO₂": {"valence": 0.0, "conduction": 4.44}, "amorphous Al₂O₃": {"valence": 0.36, "conduction": 4.73}}}, "lowest held charges as the Fermi level rises through the gap of amorphous HfO₂": {"HSE06": ["+1", "−1"], "HISS": ["+1", "−1"], "TASK": ["+1", "−1"]}, "charge_transition_levels": [{"charges": "+1/0", "eV": {"HSE06": 1.4, "HISS": 1.99, "TASK": 0.35}, "against amorphous HfO₂": {"in the gap": ["HSE06", "HISS", "TASK"]}, "in_HSE06": {"both_charges_can_be_the_lowest": false, "mass_weighted_distortion_angstrom_root_u": 6.0, "note": "The two charges differ in their bonds, so the distortion and any relaxation energy include that rebonding, which may have a barrier.", "from the edges of amorphous HfO₂, eV": {"over_valence": 1.4, "under_conduction": 4.15}, "from the edges of amorphous Al₂O₃, eV": {"over_valence": 1.14, "under_conduction": 4.3}, "at the fixed atoms of charge +1": {"vertical_level_eV": 5.38, "relaxation_energy_eV": 3.98}, "eV in a cell of twice the area": 1.34}}, {"charges": "+1/−1", "eV": {"HSE06": 1.11, "HISS": 1.6, "TASK": 0.19}, "against amorphous HfO₂": {"in the gap": ["HSE06", "HISS", "TASK"]}, "in_HSE06": {"both_charges_can_be_the_lowest": true, "mass_weighted_distortion_angstrom_root_u": 12.1, "note": "The two charges differ in their bonds, so the distortion and any relaxation energy include that rebonding, which may have a barrier.", "from the edges of amorphous HfO₂, eV": {"over_valence": 1.11, "under_conduction": 4.45}, "from the edges of amorphous Al₂O₃, eV": {"over_valence": 0.84, "under_conduction": 4.59}, "eV in a cell of twice the area": 1.11}}, {"charges": "0/−1", "eV": {"HSE06": 0.81, "HISS": 1.21, "TASK": 0.03, "r²SCAN": 0.2}, "against amorphous HfO₂": {"in the gap": ["HSE06", "HISS", "TASK", "r²SCAN"]}, "in_HSE06": {"both_charges_can_be_the_lowest": false, "mass_weighted_distortion_angstrom_root_u": 8.7, "note": "The two charges differ in their bonds, so the distortion and any relaxation energy include that rebonding, which may have a barrier.", "from the edges of amorphous HfO₂, eV": {"over_valence": 0.81, "under_conduction": 4.74}, "from the edges of amorphous Al₂O₃, eV": {"over_valence": 0.55, "under_conduction": 4.89}, "at the fixed atoms of charge 0": {"vertical_level_eV": 2.43, "relaxation_energy_eV": 1.61}, "eV in a cell of twice the area": 0.87}}], "U = E(q+1) + E(q−1) − 2E(q), in eV, by q": {"0": {"HSE06": -0.59, "HISS": -0.78, "TASK": -0.31}}, "charge_states": [{"charge": "+1", "formation_energy_eV": {"HSE06": 2.96, "HISS": 2.67}, "in_HSE06": {"net_spin_moment_mu_B": 0, "atoms": [{"atom": "Al251", "bonds_angstrom": {"O175": 1.834, "O84": 1.858, "O70": 1.864, "O99": 1.955, "O72": 2.012}, "iao_charge": 1.2}, {"atom": "Hf28", "bonds_angstrom": {"O222": 1.973, "O58": 2.047, "O57": 2.071, "O79": 2.1, "O89": 2.148, "O90": 2.247}, "iao_charge": 1.56, "iao_charge_in_the_clean_stack": 1.58}, {"atom": "O184", "bonds_angstrom": {"Hf3": 1.982, "Hf37": 2.0, "Hf36": 2.657}, "bond_angles_degrees": [82.2, 114.1, 142.5], "iao_charge": -0.74, "iao_charge_in_the_clean_stack": -0.73}], "new_bonds_angstrom": {"O59–O215": 1.46, "O70–Al251": 1.86, "O72–Al251": 2.01, "O84–Al251": 1.86, "O99–Al251": 1.96, "O175–Al251": 1.83}, "broken_bonds_angstrom": {"Hf28–O184": 2.99}, "largest_move_of_a_host_atom_angstrom": {"within 5 Å": 0.72, "beyond": 0.24}, "included_correction_for_periodic_images_eV": 0.0, "near_atoms_angstrom": {"Al251": [-0.14, -0.03, -0.09], "O70": [1.49, 0.43, -0.87], "O175": [-0.04, -1.81, -0.5], "O99": [-0.4, 1.78, 0.62], "O72": [-0.74, -0.58, 1.75], "O84": [-1.71, 0.31, -1.02], "O59": [1.81, 0.29, 1.79], "Hf19": [-1.26, 1.5, 2.53], "Hf21": [-2.33, 2.23, -0.49], "Hf33": [3.01, 1.36, 0.4], "Hf23": [0.84, -1.35, 2.93], "O215": [1.86, 1.65, 2.29], "Hf3": [-0.16, -2.61, -2.31], "O52": [-2.11, -2.75, 0.75], "O47": [1.25, -2.92, 1.71], "O219": [1.05, -1.23, -3.23], "O250": [-2.97, 0.55, 1.99], "O58": [2.24, 3.24, 0.2], "Hf36": [-0.17, -3.96, 0.47], "O184": [1.31, -3.81, -1.73], "Hf37": [3.11, -3.28, -2.4], "O222": [1.83, 4.18, -2.32], "O89": [1.58, -5.18, 0.5], "Hf28": [2.95, 4.85, -0.84], "O57": [4.79, 3.9, -0.87], "O79": [4.13, -5.01, -2.16], "O90": [4.09, -5.41, 0.95]}}, "change of HSE06's formation energy in a cell of twice the area, eV": 0.01}, {"charge": "0", "formation_energy_eV": {"HSE06": 4.36, "HISS": 4.66, "r²SCAN": 4.22}, "in_HSE06": {"net_spin_moment_mu_B": 1, "atoms": [{"atom": "Al251", "bonds_angstrom": {"O175": 1.823, "O70": 1.849, "O99": 1.939, "O84": 1.962, "O72": 2.112, "O59": 2.184}, "iao_charge": 1.18}, {"atom": "O215", "bonds_angstrom": {"Hf27": 2.101, "Hf33": 2.203, "Hf31": 2.311}, "bond_angles_degrees": [98.0, 119.7, 139.1], "iao_charge": -0.56, "iao_charge_in_the_clean_stack": -0.78}, {"atom": "O59", "bonds_angstrom": {"Hf23": 2.055, "Hf33": 2.083, "Al251": 2.184}, "bond_angles_degrees": [97.9, 99.2, 162.6], "iao_charge": -0.65, "iao_charge_in_the_clean_stack": -0.77}, {"atom": "Hf28", "bonds_angstrom": {"O222": 1.977, "O58": 2.017, "O57": 2.071, "O79": 2.118, "O89": 2.124, "O90": 2.264}, "iao_charge": 1.56, "iao_charge_in_the_clean_stack": 1.58}, {"atom": "O184", "bonds_angstrom": {"Hf3": 1.977, "Hf37": 1.994, "Hf36": 2.695}, "bond_angles_degrees": [82.8, 114.7, 143.1], "iao_charge": -0.74, "iao_charge_in_the_clean_stack": -0.73}], "new_bonds_angstrom": {"O59–Al251": 2.18, "O70–Al251": 1.85, "O72–Al251": 2.11, "O84–Al251": 1.96, "O99–Al251": 1.94, "O175–Al251": 1.82}, "broken_bonds_angstrom": {"Hf28–O184": 3.04}, "largest_move_of_a_host_atom_angstrom": {"within 5 Å": 0.38, "beyond": 0.25}, "hirshfeld_spins": {"O215": 0.55, "O59": 0.36}, "hyperfine_couplings_MHz": [{"atom": "O215", "isotope": "O-17", "isotropic": -62.1, "principal_values": [-252.8, 32.7, 33.7]}, {"atom": "O59", "isotope": "O-17", "isotropic": -52.6, "principal_values": [-178.9, 10.0, 11.1]}, {"atom": "O103", "isotope": "O-17", "isotropic": -6.7, "principal_values": [-19.7, -0.3, -0.1]}, {"atom": "Hf23", "isotope": "Hf-177", "isotropic": -8.9, "principal_values": [-9.8, -9.1, -7.8]}], "localised_orbitals": [{"eV": 2.14, "spin": "down", "filling": 0.0, "share_on_the_near_atoms": 0.88, "largest_shares": {"O215": 0.5, "O59": 0.32}}], "included_correction_for_periodic_images_eV": -0.01, "near_atoms_angstrom": {"Al251": [0.0, 0.0, 0.0], "O175": [0.01, -1.76, -0.46], "O70": [1.46, 0.53, -1.0], "O99": [-0.37, 1.78, 0.67], "O84": [-1.68, 0.31, -0.97], "O72": [-0.84, -0.58, 1.85], "O59": [1.66, -0.08, 1.42], "Hf33": [2.91, 1.29, 0.46], "Hf19": [-1.31, 1.49, 2.55], "Hf23": [0.85, -1.35, 2.81], "Hf21": [-2.29, 2.23, -0.48], "Hf3": [-0.14, -2.55, -2.24], "O52": [-2.08, -2.77, 0.77], "O215": [1.91, 1.96, 2.3], "O219": [1.09, -1.23, -3.23], "O250": [-3.03, 0.54, 2.02], "O47": [1.22, -3.03, 1.72], "O58": [2.21, 3.2, 0.11], "Hf36": [-0.17, -4.07, 0.5], "Hf31": [0.84, 3.82, 1.43], "O184": [1.31, -3.8, -1.73], "Hf27": [2.54, 1.23, 4.16], "Hf37": [3.12, -3.29, -2.39], "O222": [1.86, 4.22, -2.38], "O89": [1.61, -5.24, 0.49], "Hf28": [2.96, 4.81, -0.84], "O57": [4.82, 3.9, -0.88], "O79": [4.14, -5.02, -2.16], "O90": [4.11, -5.45, 0.96]}}, "change of HSE06's formation energy in a cell of twice the area, eV": -0.05}, {"charge": "−1", "formation_energy_eV": {"HSE06": 5.18, "HISS": 5.88, "r²SCAN": 4.41}, "in_HSE06": {"net_spin_moment_mu_B": 0, "atoms": [{"atom": "Al251", "bonds_angstrom": {"O175": 1.833, "O70": 1.848, "O99": 1.917, "O59": 1.99, "O84": 2.079, "O72": 2.103}, "iao_charge": 1.17}, {"atom": "Hf28", "bonds_angstrom": {"O222": 1.961, "O58": 1.994, "O57": 2.054, "O89": 2.094, "O79": 2.129, "O90": 2.456}, "iao_charge": 1.55, "iao_charge_in_the_clean_stack": 1.58}, {"atom": "O184", "bonds_angstrom": {"Hf3": 1.986, "Hf37": 1.998, "Hf36": 2.578}, "bond_angles_degrees": [85.2, 114.7, 140.2], "iao_charge": -0.74, "iao_charge_in_the_clean_stack": -0.73}], "new_bonds_angstrom": {"Hf8–O90": 2.33, "Hf36–O184": 2.58, "O59–Al251": 1.99, "O70–Al251": 1.85, "O72–Al251": 2.1, "O84–Al251": 2.08, "O99–Al251": 1.92, "O175–Al251": 1.83}, "broken_bonds_angstrom": {"Hf28–O184": 3.09}, "largest_move_of_a_host_atom_angstrom": {"within 5 Å": 0.37, "beyond": 0.4}, "included_correction_for_periodic_images_eV": 0.05, "near_atoms_angstrom": {"Al251": [0.05, -0.09, 0.06], "O70": [1.41, 0.5, -1.04], "O99": [-0.41, 1.67, 0.64], "O175": [-0.03, -1.86, -0.41], "O84": [-1.71, 0.23, -0.99], "O59": [1.61, -0.27, 1.28], "O72": [-0.86, -0.61, 1.89], "Hf33": [2.81, 1.24, 0.52], "Hf21": [-2.27, 2.16, -0.49], "Hf19": [-1.29, 1.5, 2.52], "Hf23": [0.9, -1.34, 2.77], "Hf3": [-0.18, -2.58, -2.23], "O52": [-2.2, -2.72, 0.77], "O219": [1.07, -1.28, -3.22], "O215": [1.91, 2.12, 2.32], "O250": [-3.05, 0.59, 2.03], "O58": [2.12, 3.15, 0.04], "O47": [1.28, -3.1, 1.79], "Hf36": [-0.05, -4.09, 0.5], "O184": [1.27, -3.83, -1.7], "Hf37": [3.09, -3.31, -2.35], "O222": [1.88, 4.21, -2.43], "O89": [1.77, -5.24, 0.51], "Hf28": [2.95, 4.72, -0.87], "O57": [4.83, 3.9, -0.92], "O90": [4.2, 5.27, 1.17], "O79": [4.11, -5.04, -2.15]}}, "change of HSE06's formation energy in a cell of twice the area, eV": 0.01}], "to_add_to_HSE06's_formation_energies_eV": {"with Hf from amorphous HfO₂ that is in equilibrium with the element O": -10.39, "with Al from amorphous Al₂O₃ that is in equilibrium with the element O": 7.49}, "charges_tried_and_not_held": {"r²SCAN": {"+3": "a hole lay in the stack's own filled states, wholly or in part", "+2": "a hole lay in the stack's own filled states, wholly or in part"}}, "agreement_of_the_functionals": {"formation_energies_of_one_sign": "3 of 3"}, "run_times": ["r²SCAN relaxation in our DFT code, 12 runs (250 atoms): 68 to 771 s each on 16 vCPUs (AMD EPYC, AMD EPYC 9755, Intel Xeon, Intel Xeon 6975P-C).", "search of the defect's forms with the learned potential PET-MAD, 2 runs (250 atoms): 217 to 260 s each on 16 vCPUs (AMD EPYC).", "r²SCAN single point with a search for lower states in our DFT code, 3 runs (250 atoms): 233 to 535 s each on 16 vCPUs (AMD EPYC, Intel Xeon).", "r²SCAN rough single points on the proposed forms in our DFT code, 2 runs (250 atoms): 75 to 191 s each on 16 vCPUs (AMD EPYC).", "relaxations with a learned potential, and not DFT, 4 runs (250 atoms): 6 to 11 s each on one shared H100.", "HSE06 relaxation in our DFT code (250 atoms): 497 s on 16 vCPUs (AMD EPYC).", "HSE06 single point with a search for lower states in our DFT code (250 atoms): 50 s on one H200.", "HSE06 relaxation in our DFT code, 6 runs (250 to 500 atoms): 21 to 216 s each on one H100.", "HSE06 single point with a search for lower states in our DFT code, 5 runs (250 atoms): 47 to 53 s each on one H100.", "HISS single point with a search for lower states in our DFT code, 3 runs (250 atoms): 64 to 73 s each on one H100.", "HISS single point with a search for lower states in our DFT code (250 atoms): 88 s on one H200.", "TASK single point with a search for lower states in our DFT code, 3 runs (250 atoms): 15 s each on one H100.", "TASK single point with a search for lower states in our DFT code (250 atoms): 205 s on 16 vCPUs (AMD EPYC).", "r²SCAN relaxation in our DFT code (250 atoms): 20 s on one H100.", "HSE06 relaxation in our DFT code (500 atoms): 27 s on one H200."]}